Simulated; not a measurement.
{"formula": "CsAg2ClF2", "space_group": "P2_1/m", "property": "Bader charges", "method": {"name": "r²SCAN+rVV10, with Bader's analysis of the density", "program": "our DFT code", "known_error": "In our tests on over 100 crystals, our DFT code's and VASP's mean charges of an element differed by 0.01 e in the median, and by about 0.3 e at most, in perchlorates, where our DFT code's match a calculation with all the electrons."}, "notes": ["A Bader charge is not an oxidation state: in a salt it's usually smaller, and in an alloy it also counts how the atoms share the space.", "Our own script averages the atoms' charges, and gives any maximum of the density on a bond between two like atoms of a non-metal or metalloid to those atoms.", "The remaining notes are on the crystal's structure and ground state.", "r²SCAN+rVV10 puts Cu's and Ag's filled d levels too high, so such a compound's gap is typically 1 to 2 eV too narrow, and can close."], "caution": "The crystal's structure or ground state is in some doubt; see the notes after the results.", "values": {"mean_charges_e": {"Cs": 0.9, "Ag": 0.58, "Cl": -0.52, "F": -0.77}, "mean_basin_volumes_Å3": {"Cs": 35.4, "Ag": 19.5, "Cl": 28.8, "F": 16.2}}, "structure": {"cell": {"a": 6.059, "b": 5.507, "c": 9.018, "beta": 115.4}, "sites": [["Cs", "2e", 0.2154, 0.25, 0.3772], ["Ag", "4f", 0.4303, 0.0012, 0.8324], ["Cl", "2e", 0.1717, 0.25, 0.947], ["F", "2e", 0.5939, 0.25, 0.7006], ["F", "2e", 0.7353, 0.25, 0.3903]], "relaxed_in": "r²SCAN+rVV10", "starting_structure": "a calculated one from the Alexandria database"}, "ground_state": {"method": "r²SCAN+rVV10", "program": "our DFT code", "energy_above_hull_meV_per_atom": 112, "magnetic_order": "none"}, "notes_on_the_results": {"notes": ["The remaining notes are on the crystal's structure and ground state.", "Started from a learned potential's guess instead, DFT relaxes the crystal into another form, with space group P2_1/m and 20.98 Å³ per atom, which is 19 meV per atom lower, and which the energy above the hull doesn't count."]}, "run_times": {"this_property": ["Our DFT code, r²SCAN+rVV10 single point with Bader charges (12 atoms, 144 k-points): 12 s on 16 vCPUs (Intel Xeon)."]}}